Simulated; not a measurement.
{"material": "amorphous SiO₂/largely crystalline HfO₂ with an oxide layer of 50% Lu and 50% Ti", "family": "dipole layers between amorphous silica and largely crystalline hafnia", "design": {"dopant": "Lu", "codopant": "Ti", "share": 50}, "added_cations_1e14_per_cm2": {"Lu": 3.63, "Ti": 3.63}, "method": "Learned potentials made this structure. NEP89 quenched the two films, and PET-MAD relaxed them, and then, with every mass set to 25 u, melted the middle of the stack at 5000 K, held it at 3200 K for 4.5 ps, cooled it to 1400 K in 9 ps and then to 100 K, and relaxed it. r²SCAN at 500 eV (PAW, Γ point, dipole correction) then relaxed it for up to 12 steps, towards 0.12 eV/Å. Atoms tagged 0 stayed where the potentials put them, and those tagged 2 moved as one body. The undoped stacks' and crystalline oxides' values were calculated beforehand in the DFT code, with the same PAW files. A threshold shift is the vacuum step of a blank, which is the same stack with a layer of HfO₂, less this stack's.", "check_against_measurements": "This method missed its check: for six elements, differences between mean shifts were 0.32 V off, where 0.25 was allowed and predicting no change gives 0.44. That supports a large change's direction, and not its size. The other quantities are unchecked. No measured shift was compared for Lu. Measured with Ti alone, in other stacks: about +0.25 V for 1 nm of its oxide (Maeng et al., Applied Physics Letters 96, 082905, 2010).", "limits": "There is no silicon channel, gate metal or fixed charge, and the layer was put at the interface by hand. The potentials have no explicit long-range electrostatics. PET-MAD's energies favour large dipoles more than r²SCAN's do, so it probably exaggerates differences between layers. The slab's free faces can set its gap. The melt's height is fixed by an assumed volume for each oxide, which the added thickness mostly repeats.", "note": "This is one small glass. Its step scatters from glass to glass by 0.6 to 1.2 V, depending on the layer, so only the mean of many is a prediction. A state's shares are as the DFT code divides it among the atoms, and another division would give other shares.", "zero_of_the_shifts": "The blank only adds HfO₂ to HfO₂, which should shift nothing, yet its vacuum step lies 0.26 ± 0.05 V from that of the stack with no layer, for an unknown cause. So the zero of these shifts is unsure by about that much, and those from the blank were mostly more negative than the measured ones. This layer's mean shift is negative from the blank and positive from the stack with no layer, so the calculation doesn't show which way it moves a threshold.", "threshold_shift_of_all_cells_V": {"mean": -0.128, "standard_error": 0.069, "cells": 127, "mean_from_the_stack_with_no_layer": 0.135}, "r2SCAN": {"vacuum_step_hafnia_less_silica_eV": -0.923, "slab_gap_eV": 2.762, "highest_filled_state_shares": {"O": 0.95, "Si": 0.0, "Hf": 0.04, "Lu": 0.01, "Ti": 0.0}, "lowest_empty_state_shares": {"O": 0.22, "Si": 0.01, "Hf": 0.01, "Lu": 0.01, "Ti": 0.75}, "threshold_shift_V": -0.648, "largest_force_left_eV_per_angstrom": 0.138, "dopants": {"Lu": {"effective_coordination_number": 5.31, "oxygen_bond_angstrom": 2.232, "share_of_its_oxygens_on_Si": 0.29, "share_of_its_oxygens_on_Hf": 0.76}, "Ti": {"effective_coordination_number": 4.19, "oxygen_bond_angstrom": 1.865, "share_of_its_oxygens_on_Si": 0.18, "share_of_its_oxygens_on_Hf": 0.76}}, "Si_O_Si_bridges": 43, "oxygens_on_one_Si": 11, "O_O_bonds": 0}, "structure_from_the_learned_potentials": {"cell_angstrom": [10.5, 10.5, 29.0], "elements": "O Si Si O O Si Si O O Si O O O O O O Si Si O O O O O Si O O O O O Si O O Si Si Si O O O O O Si O Si O O Si O Si O O O O O O Si Si Si O Si O Si O O O O O Si Si Si O O O O O O O Hf O O Hf Hf O Hf O Hf O O Hf O O O Hf O O Hf O Hf O O Hf O O O O Hf O O O Hf Hf O O O Hf O Hf O Hf O O O Hf O Hf O Hf O O O Hf O O Hf O O Hf O Hf O O O Hf O O O O O O O O Lu Ti O Ti O O O O Lu O Lu Ti O Ti Lu O", "tags": "0111011010010010000011001111000001011000110100110100011000110100110110001221211212112121121222211112112222122112222121112112211212111221221121221111111111111111111111", "positions_angstrom": [[3.617, 1.126, 7.356], [10.477, 2.597, 10.874], [8.069, 1.19, 11.804], [7.988, 0.866, 10.205], [2.63, 7.328, 5.529], [4.144, 6.478, 10.571], [2.795, 1.779, 11.464], [6.095, 4.151, 5.766], [3.433, 1.314, 18.21], [1.507, 3.139, 6.152], [9.418, 0.23, 5.983], [1.74, 8.356, 9.81], [2.141, 4.634, 5.913], [0.182, 6.115, 5.975], [6.037, 3.028, 10.188], [10.441, 2.784, 5.82], [6.279, 2.517, 5.957], [1.749, 6.162, 6.305], [7.219, 9.412, 6.835], [8.988, 1.961, 7.906], [3.041, 0.465, 12.34], [10.039, 3.859, 9.914], [2.459, 2.173, 5.255], [8.832, 9.543, 6.936], [2.899, 7.023, 11.517], [5.737, 9.715, 11.211], [8.898, 5.911, 11.049], [8.364, 9.683, 15.41], [9.32, 8.074, 6.54], [2.61, 7.685, 8.625], [4.846, 8.746, 6.296], [6.202, 2.205, 7.555], [6.778, 5.261, 6.757], [7.852, 6.385, 18.895], [9.443, 6.507, 6.911], [0.032, 1.292, 9.907], [6.706, 1.767, 12.476], [1.699, 2.822, 7.747], [9.465, 6.393, 8.543], [7.808, 2.2, 5.505], [8.917, 7.418, 11.645], [0.902, 5.914, 10.373], [3.26, 8.761, 6.073], [6.167, 4.273, 12.561], [5.09, 1.649, 5.24], [9.194, 1.832, 6.281], [2.943, 1.6, 9.848], [1.357, 7.33, 11.0], [9.324, 9.931, 8.434], [5.547, 7.14, 11.143], [3.969, 6.852, 8.939], [2.619, 8.9, 7.55], [6.53, 4.688, 8.256], [9.26, 2.314, 11.93], [5.19, 3.697, 11.407], [3.077, 2.262, 8.383], [6.088, 8.315, 7.202], [6.265, 6.781, 6.712], [9.927, 5.475, 9.86], [1.41, 2.658, 11.635], [3.602, 1.123, 5.725], [4.129, 2.622, 12.007], [8.343, 5.433, 6.412], [1.749, 6.509, 7.913], [7.936, 8.27, 10.659], [8.463, 0.799, 17.754], [5.746, 3.326, 8.634], [9.188, 0.885, 9.104], [6.331, 8.472, 10.415], [5.972, 8.356, 8.835], [3.092, 10.142, 5.222], [4.138, 3.494, 8.483], [3.892, 10.009, 16.096], [0.214, 7.962, 21.754], [0.263, 9.714, 23.709], [1.306, 9.774, 20.071], [1.628, 9.712, 22.234], [8.571, 7.886, 18.443], [8.193, 4.912, 18.121], [6.877, 2.705, 22.253], [10.416, 7.999, 19.654], [5.466, 0.96, 21.764], [6.618, 5.051, 16.576], [2.632, 5.885, 16.299], [9.469, 4.456, 23.345], [6.489, 6.69, 17.832], [8.321, 9.71, 23.774], [10.313, 4.468, 19.672], [8.651, 1.896, 14.508], [7.989, 4.455, 21.966], [9.24, 6.207, 19.916], [6.877, 6.206, 22.252], [3.064, 9.71, 23.768], [8.323, 6.209, 23.774], [1.628, 2.711, 22.231], [3.872, 7.844, 17.803], [5.049, 8.413, 16.234], [0.757, 4.515, 17.959], [8.202, 7.451, 13.12], [6.88, 9.707, 22.248], [6.001, 1.285, 18.051], [3.84, 5.345, 13.684], [5.507, 2.705, 23.725], [5.462, 4.455, 21.766], [1.627, 6.212, 22.234], [2.743, 7.962, 21.95], [6.687, 9.619, 20.022], [7.992, 7.957, 21.961], [9.467, 7.958, 23.344], [4.798, 4.315, 19.792], [6.722, 6.354, 20.14], [5.463, 7.951, 21.765], [8.322, 2.705, 23.778], [9.469, 0.959, 23.343], [5.508, 6.204, 23.725], [7.491, 2.702, 18.407], [0.212, 4.461, 21.753], [4.898, 1.052, 19.73], [4.114, 9.637, 19.669], [9.317, 9.806, 19.739], [0.264, 2.711, 23.71], [1.998, 2.839, 17.907], [6.517, 2.715, 20.174], [4.21, 4.459, 23.346], [5.507, 9.708, 23.715], [2.451, 6.23, 18.286], [1.262, 6.172, 20.067], [2.746, 0.96, 21.948], [1.202, 2.74, 20.014], [4.211, 7.958, 23.346], [0.917, 1.018, 17.909], [1.178, 7.934, 18.12], [10.451, 0.997, 19.627], [2.742, 4.464, 21.95], [0.263, 6.209, 23.711], [5.214, 7.9, 19.496], [0.217, 0.965, 21.752], [4.212, 0.958, 23.345], [9.213, 2.708, 19.516], [5.758, 3.964, 18.054], [7.994, 0.958, 21.958], [6.962, 3.113, 14.193], [3.065, 2.711, 23.761], [3.065, 6.212, 23.766], [6.202, 1.082, 14.944], [7.53, 2.967, 16.375], [5.232, 6.344, 15.618], [3.214, 4.333, 18.526], [6.359, 9.18, 17.441], [8.267, 10.281, 12.635], [5.076, 0.244, 12.852], [7.791, 9.662, 18.556], [4.037, 6.312, 19.794], [3.637, 4.78, 15.316], [7.409, 5.063, 14.668], [2.862, 3.023, 16.061], [3.948, 2.656, 20.341], [4.316, 4.908, 10.775], [4.59, 1.625, 16.397], [0.012, 7.885, 11.773], [5.856, 6.205, 13.529], [7.73, 9.094, 13.881], [5.899, 8.731, 14.151], [7.937, 1.01, 15.815], [2.507, 9.772, 18.174], [5.307, 3.65, 15.372]]}, "structure_after_r2SCAN": {"cell_angstrom": [10.5, 10.5, 29.0], "elements": "O Si Si O O Si Si O O Si O O O O O O Si Si O O O O O Si O O O O O Si O O Si Si Si O O O O O Si O Si O O Si O Si O O O O O O Si Si Si O Si O Si O O O O O Si Si Si O O O O O O O Hf O O Hf Hf O Hf O Hf O O Hf O O O Hf O O Hf O Hf O O Hf O O O O Hf O O O Hf Hf O O O Hf O Hf O Hf O O O Hf O Hf O Hf O O O Hf O O Hf O O Hf O Hf O O O Hf O O O O O O O O Lu Ti O Ti O O O O Lu O Lu Ti O Ti Lu O", "tags": "0111011010010010000011001111000001011000110100110100011000110100110110001221211212112121121222211112112222122112222121112112211212111221221121221111111111111111111111", "positions_angstrom": [[3.617, 1.126, 7.356], [10.507, 2.651, 10.839], [8.092, 1.282, 11.764], [7.994, 0.897, 10.184], [2.63, 7.328, 5.529], [4.145, 6.519, 10.577], [2.824, 1.822, 11.464], [6.095, 4.151, 5.766], [3.612, 1.82, 18.041], [1.507, 3.139, 6.152], [9.418, 0.23, 5.983], [1.747, 8.392, 9.789], [2.141, 4.634, 5.913], [0.182, 6.115, 5.975], [6.029, 3.033, 10.184], [10.441, 2.784, 5.82], [6.279, 2.517, 5.957], [1.749, 6.162, 6.305], [7.219, 9.412, 6.835], [8.988, 1.961, 7.906], [3.088, 0.496, 12.314], [10.082, 3.921, 9.89], [2.459, 2.173, 5.255], [8.832, 9.543, 6.936], [2.909, 7.082, 11.512], [5.747, 9.792, 11.202], [8.93, 6.001, 11.079], [8.438, 10.004, 15.491], [9.32, 8.074, 6.54], [2.61, 7.685, 8.625], [4.846, 8.746, 6.296], [6.202, 2.205, 7.555], [6.778, 5.261, 6.757], [8.068, 6.972, 18.644], [9.443, 6.507, 6.911], [0.043, 1.325, 9.895], [6.74, 1.839, 12.457], [1.699, 2.822, 7.747], [9.465, 6.393, 8.543], [7.808, 2.2, 5.505], [8.955, 7.524, 11.655], [0.911, 5.977, 10.391], [3.26, 8.761, 6.073], [6.217, 4.404, 12.456], [5.09, 1.649, 5.24], [9.194, 1.832, 6.281], [2.962, 1.62, 9.852], [1.375, 7.395, 11.002], [9.324, 9.931, 8.434], [5.546, 7.21, 11.143], [3.969, 6.852, 8.939], [2.619, 8.9, 7.55], [6.53, 4.688, 8.256], [9.25, 2.433, 11.856], [5.2, 3.756, 11.387], [3.077, 2.262, 8.383], [6.088, 8.315, 7.202], [6.265, 6.781, 6.712], [9.939, 5.531, 9.882], [1.427, 2.683, 11.626], [3.602, 1.123, 5.725], [4.139, 2.696, 12.019], [8.343, 5.433, 6.412], [1.749, 6.509, 7.913], [7.937, 8.333, 10.665], [8.695, 1.293, 17.745], [5.746, 3.326, 8.634], [9.203, 0.89, 9.101], [6.335, 8.541, 10.413], [5.972, 8.356, 8.835], [3.092, 10.142, 5.222], [4.138, 3.494, 8.483], [4.312, 10.42, 15.834], [0.309, 8.598, 21.625], [0.358, 10.349, 23.58], [1.4, 10.371, 19.92], [1.724, 10.348, 22.105], [8.773, 8.555, 18.353], [8.475, 5.337, 18.175], [6.973, 3.341, 22.123], [10.557, 8.594, 19.538], [5.561, 1.596, 21.635], [6.944, 5.391, 16.336], [2.756, 6.428, 16.133], [9.564, 5.092, 23.215], [7.187, 7.162, 17.192], [8.416, 10.345, 23.645], [10.382, 5.052, 19.52], [8.882, 2.215, 14.42], [8.084, 5.091, 21.836], [9.372, 6.838, 19.776], [6.973, 6.842, 22.123], [3.159, 10.346, 23.639], [8.418, 6.845, 23.645], [1.724, 3.347, 22.102], [3.978, 8.377, 17.676], [5.328, 8.75, 16.23], [0.942, 5.083, 17.866], [8.304, 7.629, 13.144], [6.976, 10.343, 22.118], [6.206, 1.781, 17.946], [3.989, 5.634, 13.608], [5.603, 3.341, 23.595], [5.557, 5.09, 21.637], [1.722, 6.848, 22.104], [2.839, 8.598, 21.821], [6.736, 10.354, 20.01], [8.087, 8.593, 21.831], [9.563, 8.594, 23.215], [4.978, 4.959, 19.616], [6.816, 7.039, 19.776], [5.558, 8.586, 21.636], [8.417, 3.341, 23.648], [9.565, 1.594, 23.214], [5.603, 6.839, 23.596], [7.677, 3.23, 18.344], [0.307, 5.096, 21.623], [5.035, 1.659, 19.609], [4.129, 10.278, 19.612], [9.382, 10.4, 19.792], [0.36, 3.347, 23.58], [2.212, 3.402, 17.853], [6.621, 3.323, 20.05], [4.306, 5.095, 23.217], [5.602, 10.343, 23.586], [2.556, 6.794, 18.143], [1.375, 6.794, 19.932], [2.841, 1.595, 21.819], [1.327, 3.326, 19.881], [4.306, 8.594, 23.217], [1.076, 1.6, 17.791], [1.293, 8.526, 17.971], [10.569, 1.572, 19.503], [2.837, 5.1, 21.821], [0.359, 6.845, 23.581], [5.249, 8.618, 19.485], [0.312, 1.601, 21.623], [4.307, 1.594, 23.215], [9.339, 3.236, 19.505], [5.998, 4.558, 17.91], [8.09, 1.593, 21.828], [7.135, 3.359, 14.056], [3.16, 3.346, 23.632], [3.16, 6.848, 23.636], [6.491, 1.472, 14.985], [7.827, 3.403, 16.294], [5.4, 6.652, 15.519], [3.452, 4.954, 18.284], [6.33, 9.452, 17.775], [8.416, 10.424, 12.627], [5.116, 0.317, 12.896], [7.932, 10.248, 18.592], [4.149, 6.913, 19.668], [3.808, 5.241, 15.301], [7.6, 5.322, 14.402], [3.042, 3.528, 15.982], [4.068, 3.294, 20.105], [4.318, 4.95, 10.74], [4.791, 2.072, 16.264], [0.047, 7.986, 11.76], [5.982, 6.42, 13.4], [7.928, 9.305, 13.94], [6.102, 9.016, 14.106], [8.193, 1.407, 15.78], [2.596, 10.338, 18.051], [5.525, 3.972, 15.232]]}, "run_times": ["melt and quench of 2 cells with the learned potential PET-MAD, 64 runs (166 atoms): 2,174 to 5,168 s each on 4 vCPUs (AMD EPYC, Intel Xeon).", "r²SCAN relaxation, 128 runs (166 atoms): 127 to 1,199 s each on 16 vCPUs (AMD EPYC, Intel Xeon).", "HSE06 single point, 3 runs (166 atoms): 508 to 997 s each on 16 vCPUs (AMD EPYC, Intel Xeon)."]}